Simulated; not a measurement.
{"formula": "YZn2Al", "space_group": "Cmcm", "property": "Bader charges", "method": {"name": "r²SCAN, with Bader's analysis of the density", "program": "our DFT code", "known_error": "In our tests on over 100 crystals, our DFT code's and VASP's mean charges of an element differed by 0.01 e in the median, and by about 0.3 e at most, in perchlorates, where our DFT code's match a calculation with all the electrons."}, "notes": ["A Bader charge is not an oxidation state: in a salt it's usually smaller, and in an alloy it also counts how the atoms share the space.", "Our own script averages the atoms' charges, and gives any maximum of the density on a bond between two like atoms of a non-metal or metalloid to those atoms.", "Electrons between the atoms, as in an electride, count as an atom's unless the density has a maximum there."], "caution": "The crystal's structure or ground state is in some doubt; see the notes after the results.", "structure": {"cell": {"a": 4.03, "b": 18.091, "c": 4.235}, "sites": [["Y", "4c", 0, 0.1071, 0.25], ["Zn", "4c", 0, 0.4682, 0.25], ["Zn", "4c", 0, 0.7474, 0.25], ["Al", "4c", 0, 0.332, 0.25]], "relaxed_in": "r²SCAN", "starting_structure": "a calculated one from the Alexandria database"}, "values": {"mean_charges_e": {"Y": 1.63, "Zn": -1.07, "Al": 0.52}, "mean_basin_volumes_Å3": {"Y": 17.1, "Zn": 22.6, "Al": 14.9}}, "ground_state": {"method": "r²SCAN", "program": "our DFT code", "energy_above_hull_meV_per_atom": 59, "magnetic_order": "none"}, "notes_on_the_results": {"notes": ["The remaining notes are on the crystal's structure and ground state.", "Another structure of this formula, one from Alexandria in space group Cmcm too but with its atoms arranged differently, lies 54 meV per atom below the crystal."]}, "run_times": {"this_property": ["Our DFT code, r²SCAN single point with Bader charges (8 atoms, 576 k-points): 34 s on 4 vCPUs (Intel Xeon)."]}}